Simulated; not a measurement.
{"material": "Al0.75Sc0.25N with Be on 6.25% of the cation sites and compensating vacancies on 2.08% of the N sites, stress-free", "series": ["Wurtzites with 3 Be on cation sites and 1 anion vacancy, in a cell of 48 formula units, stress-free: the host changes", "Al0.75Sc0.25N with 3 X on cation sites and 1 anion vacancy, in a cell of 48 formula units, stress-free: the element X changes", "Al0.75Sc0.25N with 3n Be on cation sites and n anion vacancies, in a cell of 48 formula units, stress-free: the number n changes"], "method": "Plane-wave PAW DFT in our DFT code, with static nuclei, in a neutral periodic cell of 48 formula units, Al33Sc12Be3N47. Structures were searched with the learned potential PET-MAD, which also proposed the steps, and relaxed on r²SCAN+rVV10's forces at the k-point (¼, ¼, ¼). Values in r²SCAN, PBEsol and LDA are each relaxed again in that functional, on its own lattice, and HSE06's are single points on the r²SCAN+rVV10 structures. Energies, gaps and charges are taken on four k-points that include Γ, after a search for lower electronic states, which also tries spin in the main method, and in the others if the gap is narrow. A gap is between the last filled and the first empty level there, a defect's included. The smooth cutoff is centred at 570 eV, or 510 eV in HSE06. The cell's size and c/a are free, and it keeps its hexagonal or cubic shape. The cations are in one fixed quasi-random arrangement. Coordinations are Hoppe's effective ones, with their weighted bond lengths. PET-MAD tried each compensating vacancy or guest anion on each site in turn, separately in each stress-free phase. The layered structure is the wurtzite's own cell, relaxed with each column's mean buckling held at zero, so it needn't be a minimum. Rock salt and zinc blende have a quasi-random arrangement of their own. Two cells' levels are lined up by the mean electrostatic potential at their N atoms. There is no vibrational, surface or interface energy.", "known_errors": ["The checks against measurements give mean differences, for r²SCAN+rVV10 unless another method is named. Our marks were set beforehand. A value's is in brackets, and changes between compositions or stresses have to be within 50% of their size, with 80% going the right way.", "The lattice constant a, against AlScN and GaScN films: 0.8% off on 13 values (mark 1%); the changes are 31% off; 9 of 9 go the right way. This met our marks.", "The ratio c/a, against AlScN, AlBN, GaScN and ZnMgO films: 0.9% off on 20 values (mark 1.5%); the changes are 33% off; 12 of 12 go the right way. This met our marks.", "The HSE06 gap, against AlScN, AlBN, AlYN and ZnMgO films: 12% off on 13 values (mark 10%); the changes are 39% off; 7 of 8 go the right way. This missed our marks.", "The dopant's share past which rock salt is lower than wurtzite, against where it first appears in films: 33% off on 4 values (mark 25%). This missed our marks. It's 49% against 35 to 40% in AlScN, 37% against 58% in ZnMgO, and 19% against 30% in AlCrN.", "Other dopants weren't checked, nor the effects of vacancies or strain.", "VASP's r²SCAN+rVV10 differs by 1% on 7 energies (of 339 meV per formula unit on average).", "In undoped crystals, on 33 energies (of 350 meV per formula unit on average), the differences from the RPA are 3% for r²SCAN+rVV10, 5% for r²SCAN, 9% for PBEsol, 6% for LDA and 4% for HSE06.", "A doped cell's stress-free phases are searched twice, the second time harder. So a lower form may remain.", "Another quasi-random arrangement of the dopants changed 36 energies between phases by 5% on average, and 27 meV per formula unit at most."], "energy_over_the_wurtzite_phase_meV_per_formula_unit": {"layered hexagonal (held flat)": {"r²SCAN+rVV10": 119.4, "r²SCAN": 130.7, "PBEsol": 81.7, "LDA": 73.5, "HSE06": 119.8, "methods_agree_on_the_sign": "yes"}, "rock salt": {"r²SCAN+rVV10": 158.0, "r²SCAN": 200.4, "PBEsol": 78.3, "LDA": 57.3, "HSE06": 163.3, "methods_agree_on_the_sign": "yes"}, "zinc blende": {"r²SCAN+rVV10": 94.4, "r²SCAN": 95.8, "PBEsol": 87.2, "LDA": 88.6, "HSE06": 102.9, "methods_agree_on_the_sign": "yes"}}, "lowest_of_these": {"r²SCAN+rVV10": "wurtzite", "r²SCAN": "wurtzite", "PBEsol": "wurtzite", "LDA": "wurtzite", "HSE06": "wurtzite"}, "changes": {"from": "AlN with Sc on 25% of the cation sites, stress-free", "the layered hexagonal (held flat) phase's energy over the wurtzite phase's, in meV per formula unit": {"r²SCAN+rVV10": 7.8, "r²SCAN": 8.4, "PBEsol": 6.9, "LDA": 7.1, "HSE06": 10.1, "methods_agree_on_the_sign": "yes"}, "the rock salt phase's energy over the wurtzite phase's, in meV per formula unit": {"r²SCAN+rVV10": 0.3, "r²SCAN": -2.0, "PBEsol": 3.8, "LDA": 3.9, "HSE06": 3.0, "methods_agree_on_the_sign": "too close to tell"}, "the zinc blende phase's energy over the wurtzite phase's, in meV per formula unit": {"r²SCAN+rVV10": -5.4, "r²SCAN": -3.1, "PBEsol": -6.2, "LDA": -7.9, "HSE06": -0.8, "methods_agree_on_the_sign": "too close to tell"}, "the wurtzite phase's gap, in eV": {"r²SCAN+rVV10": -1.38, "r²SCAN": -1.3, "PBEsol": -1.27, "LDA": -1.24, "HSE06": -1.45, "methods_agree_on_the_sign": "yes"}, "the wurtzite phase's last filled and first empty levels, in eV": {"HSE06": [0.08, -1.38]}}, "phases": {"wurtzite": {"search": "PET-MAD relaxed 91 starts, of which 86 kept this phase, and r²SCAN+rVV10 refined 4.", "r²SCAN+rVV10": {"a_A": 3.214, "c_A": 5.001, "c_over_a": 1.556, "mean_u": 0.3904, "least_and_most_buckling_of_a_column_A": [0.16, 0.77], "volume_per_cation_site_A3": 22.37, "by_element": {"Al": {"coordination": 3.9, "bond_A": 1.895, "bader_charge_e": 2.49}, "Sc": {"coordination": 4.0, "bond_A": 2.074, "bader_charge_e": 1.89}, "Be": {"coordination": 3.0, "bond_A": 1.726, "bader_charge_e": 1.73}, "N": {"coordination": 3.7, "bond_A": 1.91, "bader_charge_e": -2.34}}}, "r²SCAN": {"a_A": 3.218, "c_A": 5.014}, "PBEsol": {"a_A": 3.219, "c_A": 4.994}, "LDA": {"a_A": 3.194, "c_A": 4.947}, "gap_eV": {"r²SCAN+rVV10": 2.55, "r²SCAN": 2.67, "PBEsol": 2.16, "LDA": 2.16, "HSE06": 3.36}, "lowest_sites_found": [{"what": "anion vacancy", "bonded_sites": ["Al", "Al", "Be", "Be"], "nearest_dopant_A": 1.9}]}, "layered hexagonal (held flat)": {"r²SCAN+rVV10": {"a_A": 3.389, "c_A": 4.233, "c_over_a": 1.249, "mean_u": 0.5, "least_and_most_buckling_of_a_column_A": [0.0, 0.0], "volume_per_cation_site_A3": 21.06, "by_element": {"Al": {"coordination": 4.5, "bond_A": 1.961, "bader_charge_e": 2.51}, "Sc": {"coordination": 4.8, "bond_A": 2.096, "bader_charge_e": 1.87}, "Be": {"coordination": 3.0, "bond_A": 1.798, "bader_charge_e": 1.73}, "N": {"coordination": 4.5, "bond_A": 1.979, "bader_charge_e": -2.35}}}, "r²SCAN": {"a_A": 3.394, "c_A": 4.24}, "PBEsol": {"a_A": 3.396, "c_A": 4.223}, "LDA": {"a_A": 3.369, "c_A": 4.184}, "gap_eV": {"r²SCAN+rVV10": 1.45, "r²SCAN": 1.52, "PBEsol": 1.12, "LDA": 1.13, "HSE06": 2.12}, "last_filled_and_first_empty_levels'_shifts_from_the_wurtzite_phase_eV": {"HSE06": [1.18, -0.05]}}, "rock salt": {"search": "PET-MAD relaxed 91 starts, of which 91 kept this phase, and r²SCAN+rVV10 refined 15.", "r²SCAN+rVV10": {"a_A": 4.171, "volume_per_cation_site_A3": 18.14, "by_element": {"Al": {"coordination": 5.7, "bond_A": 2.047, "bader_charge_e": 2.52}, "Sc": {"coordination": 5.8, "bond_A": 2.151, "bader_charge_e": 1.89}, "Be": {"coordination": 3.0, "bond_A": 1.758, "bader_charge_e": 1.73}, "N": {"coordination": 5.5, "bond_A": 2.048, "bader_charge_e": -2.37}}}, "r²SCAN": {"a_A": 4.177}, "PBEsol": {"a_A": 4.17}, "LDA": {"a_A": 4.135}, "gap_eV": {"r²SCAN+rVV10": 1.73, "r²SCAN": 1.81, "PBEsol": 1.35, "LDA": 1.35, "HSE06": 2.4}, "last_filled_and_first_empty_levels'_shifts_from_the_wurtzite_phase_eV": {"HSE06": [0.99, 0.03]}, "lowest_sites_found": [{"what": "anion vacancy", "bonded_sites": ["Al", "Al", "Al", "Be", "Be", "Sc"], "nearest_dopant_A": 2.1}]}, "zinc blende": {"search": "PET-MAD relaxed 91 starts, of which 91 kept this phase, and r²SCAN+rVV10 refined 2.", "r²SCAN+rVV10": {"a_A": 4.465, "volume_per_cation_site_A3": 22.25, "by_element": {"Al": {"coordination": 4.0, "bond_A": 1.904, "bader_charge_e": 2.48}, "Sc": {"coordination": 3.8, "bond_A": 2.056, "bader_charge_e": 1.85}, "Be": {"coordination": 3.3, "bond_A": 1.743, "bader_charge_e": 1.71}, "N": {"coordination": 3.8, "bond_A": 1.914, "bader_charge_e": -2.33}}}, "r²SCAN": {"a_A": 4.471}, "PBEsol": {"a_A": 4.468}, "LDA": {"a_A": 4.431}, "gap_eV": {"r²SCAN+rVV10": 1.72, "r²SCAN": 1.74, "PBEsol": 1.44, "LDA": 1.44, "HSE06": 2.43}, "last_filled_and_first_empty_levels'_shifts_from_the_wurtzite_phase_eV": {"HSE06": [0.0, -0.93]}, "lowest_sites_found": [{"what": "anion vacancy", "bonded_sites": ["Be", "Be", "Sc", "Sc"], "nearest_dopant_A": 1.9}]}}, "r²SCAN+rVV10_structure_of_the_wurtzite_phase": {"cell_A": [[9.643, 0.0, 0.0], [0.0, 11.134, 0.0], [0.0, 0.0, 10.002]], "fractional_positions": {"Al": "0.0006 0.9988 0.0010; 0.1650 0.2511 0.0034; 0.0033 0.1622 0.2549; 0.1621 0.4094 0.2502; 0.9931 0.0009 0.5040; 0.1557 0.2533 0.5021; 0.9939 0.1717 0.7492; 0.1546 0.4159 0.7480; 0.0306 0.5122 0.0101; 0.1554 0.9175 0.2587; 0.9976 0.5029 0.4973; 0.1530 0.7518 0.5031; 0.9874 0.6594 0.7443; 0.1583 0.9188 0.7460; 0.3320 0.1718 0.2627; 0.5044 0.4099 0.2550; 0.5108 0.2498 0.5009; 0.3342 0.4965 0.0070; 0.4981 0.7481 0.9991; 0.5072 0.9189 0.2590; 0.5106 0.7492 0.5056; 0.5049 0.9111 0.7450; 0.8400 0.2150 0.0139; 0.6680 0.1590 0.2601; 0.6752 0.9968 0.5066; 0.8359 0.2490 0.5036; 0.6802 0.1684 0.7448; 0.8344 0.7425 0.0047; 0.8384 0.9163 0.2537; 0.6762 0.5032 0.5048; 0.8343 0.7489 0.5002; 0.6781 0.6646 0.7574; 0.8403 0.9126 0.7491", "Sc": "0.1496 0.7538 0.9960; 0.3320 0.0011 0.0073; 0.5079 0.2589 0.0025; 0.3330 0.9946 0.4845; 0.3310 0.1659 0.7366; 0.5137 0.4216 0.7446; 0.3252 0.6715 0.2451; 0.3299 0.4957 0.4876; 0.3297 0.6686 0.7420; 0.6711 0.9901 0.9901; 0.8330 0.4165 0.2467; 0.6713 0.6691 0.2391", "Be": "0.9981 0.6897 0.2633; 0.8409 0.4195 0.6922; 0.6200 0.5258 0.0167", "N": "0.9992 0.0031 0.1918; 0.1651 0.2451 0.1947; 0.9975 0.1640 0.4431; 0.1470 0.4102 0.4361; 0.9961 0.0064 0.6933; 0.1487 0.2558 0.6898; 0.0030 0.1669 0.9426; 0.1669 0.4147 0.9424; 0.0102 0.4983 0.1862; 0.1470 0.7591 0.2012; 0.9961 0.6656 0.4391; 0.1453 0.9128 0.4459; 0.9950 0.4974 0.6884; 0.1438 0.7549 0.6972; 0.9798 0.6504 0.9326; 0.1571 0.9276 0.9346; 0.3318 0.0020 0.2270; 0.5035 0.2431 0.2115; 0.3317 0.1842 0.4555; 0.5208 0.4129 0.4465; 0.3332 0.9824 0.6942; 0.5181 0.2431 0.6903; 0.3271 0.1764 0.9456; 0.5022 0.4354 0.9496; 0.3331 0.4823 0.2032; 0.4973 0.7662 0.1864; 0.3316 0.6832 0.4606; 0.5211 0.9099 0.4467; 0.3197 0.4907 0.6917; 0.5191 0.7483 0.6944; 0.3330 0.6606 0.9608; 0.4961 0.9043 0.9327; 0.6702 0.9988 0.2003; 0.8344 0.2347 0.1933; 0.6733 0.1618 0.4489; 0.8348 0.4146 0.4537; 0.6737 0.9989 0.7006; 0.8367 0.2582 0.6922; 0.6832 0.1707 0.9341; 0.6542 0.4918 0.1756; 0.8517 0.7567 0.1924; 0.6701 0.6644 0.4470; 0.8349 0.9154 0.4455; 0.6945 0.5062 0.6920; 0.8332 0.7514 0.6916; 0.6645 0.6644 0.9542; 0.8513 0.9040 0.9391"}}, "run_times": ["one phase's search with PET-MAD, and its r²SCAN+rVV10 relaxations in our DFT code, 6 runs (95 atoms): 150 to 1,240 s each on 8 vCPUs (AMD EPYC, Intel Xeon).", "one route's r²SCAN+rVV10 relaxations and elastic bands in our DFT code, with starts and steps from PET-MAD (95 atoms): 506 s on 8 vCPUs (Intel Xeon).", "r²SCAN+rVV10 single points in our DFT code, with a search for lower electronic states and Bader charges (95 atoms): 1,672 s on 8 vCPUs (Intel Xeon).", "the phases, bands and saddle relaxed again in r²SCAN, in our DFT code, with steps from PET-MAD (95 atoms): 124 s on 8 vCPUs (AMD EPYC).", "r²SCAN single points in our DFT code, with a search for lower electronic states (95 atoms): 553 s on 8 vCPUs (Intel Xeon).", "the phases, bands and saddle relaxed again in PBEsol, in our DFT code, with steps from PET-MAD (95 atoms): 349 s on 8 vCPUs (Intel Xeon).", "PBEsol single points in our DFT code, with a search for lower electronic states (95 atoms): 44 s on 8 vCPUs (AMD EPYC).", "the phases, bands and saddle relaxed again in LDA, in our DFT code, with steps from PET-MAD (95 atoms): 114 s on 8 vCPUs (AMD EPYC).", "LDA single points in our DFT code, with a search for lower electronic states (95 atoms): 78 s on 8 vCPUs (Intel Xeon).", "HSE06 single points in our DFT code, with a search for lower electronic states (95 atoms): 42 s on one H100."]}